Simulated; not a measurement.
{"formula": "Rb2CdSnO4", "space_group": "I-4", "property": "relaxed structure and formation energy", "method": {"name": "r²SCAN", "program": "dft", "known_error": "On oxides and halides in our tests, it missed measured formation enthalpies by 0.07 eV per atom and volumes by 1% on average. Its competing phases and elements may have used any of our builds. Put on one zero, their energies agreed within 0.13 meV per atom in nine of ten, but about one magnetic run in fifty ended in another state."}, "notes": ["A learned potential took the relaxation's first steps, and DFT finished it. No distortion of lower symmetry was looked for, except any that an order of spins or orbitals brings, so the crystal may be unstable against one.", "The values with spin–orbit coupling rest on a further run, with no atom moved. All the others leave it out.", "The hull is built from a list of measured and predicted phases of these elements, in the same method. Most of those were relaxed by a learned potential and then loosely by DFT, which in a few left the potential's cell as it was.", "A label such as Rb1 counts that element's sites, in the structure's order.", "The formation energy is relative to bcc Rb, hcp Cd, grey Sn and O₂ molecules.", "Our list of phases has no other structure of this formula, so none was compared.", "The gap of an oxide of Zn, Cd, In or tetravalent Sn in r²SCAN is often half the real one."], "structure": {"cell": {"a": 6.238, "c": 7.967}, "sites": [["Rb", "2a", 0, 0, 0], ["Rb", "2c", 0, 0.5, 0.25], ["Cd", "2b", 0, 0, 0.5], ["Sn", "2d", 0, 0.5, 0.75], ["O", "8g", 0.1486, 0.2749, 0.6227]], "relaxed_in": "r²SCAN", "before_relaxation": {"source": "a calculated one, made by putting other elements into a structure from the Materials Project or the Crystallography Open Database and relaxing it with the learned potential PET-OMat", "space_group": "C2", "cell": {"a": 8.66, "b": 8.451, "c": 6.228, "beta": 133.86}, "sites": [["Rb", "2a", 0, 0, 0], ["Rb", "2b", 0, 0.7498, 0.5], ["Cd", "2a", 0, 0.5065, 0], ["Sn", "2b", 0, 0.26, 0.5], ["O", "4c", 0.151, 0.388, 0.4229], ["O", "4c", 0.2263, 0.1412, 0.8753]]}}, "values": {"formation_energy_eV_per_atom": -1.584, "energy_above_hull_meV_per_atom": 47, "cohesive_energy_eV_per_atom": 3.73, "band_gap_eV": 2.23, "gap_is_direct": true, "least_direct_gap_eV": 2.23, "density_g_per_cm3": 4.99, "volume_Å3_per_atom": 19.38, "magnetic_order": "none", "formation_energy_with_spin_orbit_eV_per_atom": -1.581, "band_gap_with_spin_orbit_eV": 2.23, "least_direct_gap_with_spin_orbit_eV": 2.23, "dimensions_of_bonding": 3, "is_polar": false, "nearest_neighbours_Å": {"Sn–O": 1.96, "Cd–O": 2.18, "Rb–O": 2.78}, "neighbours": {"Rb1": "8 O (4 at 2.78 and 4 at 3.58 Å)", "Rb2": "8 O (4 at 2.96 and 4 at 3.41 Å)", "Cd": "4 O at 2.18 Å [CdO₄ tetrahedron, angles 102 to 127°]", "Sn": "4 O at 1.96 Å [SnO₄ tetrahedron, angles 105 to 118°]", "O": "1 Sn at 1.96 Å, 1 Cd at 2.18 Å (Sn–O–Cd 126°) and 4 Rb (2 at 2.78 to 2.96 and 2 at 3.41 to 3.58 Å)"}, "shortest_distances_of_other_pairs_Å": {"Rb–Rb": 3.7, "Rb–Cd": 3.7, "Rb–Sn": 3.7, "Cd–Sn": 3.7}, "lowest_mixture_of_other_formulas": [{"formula": "Rb2SnO3", "space_group": "Cmc2_1", "share_of_atoms": 0.75, "formation_energy_eV_per_atom": -1.756, "structure_is_from": "the Materials Project"}, {"formula": "CdO", "space_group": "Fm-3m", "share_of_atoms": 0.25, "formation_energy_eV_per_atom": -1.257, "structure_is_from": "the Materials Project"}], "energy_above_that_mixture_meV_per_atom": 47}, "notes_on_the_results": {"notes": ["The crystal's relaxation began in space group C2 with 8 atoms in the primitive cell, and ended within 0.03 Å of the higher symmetry of space group I-4.", "Through its 4 O, Cd shares corners with 4 Sn. Through its 4 O, Sn shares corners with 4 Cd. That count leaves out Rb.", "No moments survive from a start with parallel spins.", "The band gap is direct, at Γ."]}, "run_times": {"relaxation_and_ground_state": ["The learned potential PET-MAD, first guess at the structure, which DFT may not use (8 atoms): 20 s on 4 vCPUs (AMD EPYC).", "r²SCAN single point, 2 runs (8 atoms): 7 s (48 k-points) and 12 s (4×4×4 k-mesh, spin-polarised) on 4 vCPUs (Intel Xeon Platinum 8488C).", "r²SCAN relaxation, 2 runs (8 atoms): 9 s (4×4×4 k-mesh, 8 steps) and 29 s (294 k-points, 2 steps) on 4 vCPUs.", "r²SCAN single point with band energies, 2 runs (8 atoms, 4×4×4 k-mesh): 9 s (bands at 5 k-points) and 28 s (bands at 134 k-points) on 4 vCPUs (Intel Xeon 6975P-C).", "r²SCAN+SOC single point with band energies (8 atoms, 48 k-points, bands at 10 k-points): 19 s on 4 vCPUs (Intel Xeon 6975P-C).", "Together these used 8.9 vCPU-minutes."]}}